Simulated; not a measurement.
{"formula": "Li2O2", "space_group": "Cmce", "property": "refractive index and optical absorption", "method": {"name": "r²SCAN by independent particles, moved to HSE06's gap, without excitons, local fields, phonons or spin–orbit coupling", "program": "dft", "known_error": "In our tests on 54 crystals with direct gaps over 1.2 eV, it missed the refractive index measured below the gap by 3% on average, while Abbe numbers were about a quarter too high, and absorption near the edge was often only half the measured."}, "notes": ["Local fields, which are strong in a molecule or a molecular ion, would lower the index most along its bonds, and can halve the birefringence.", "Coordinates of k are in the reciprocal axes of the conventional cell.", "The remaining notes are on the crystal's structure and ground state.", "The gap in r²SCAN is typically 20 to 30% too narrow, by our tests."], "caution": "The crystal's structure or ground state is in some doubt; see the notes after the results.", "values": {"refractive_index_at_long_wavelengths": 1.59, "electronic_permittivity": 2.54, "refractive_index_at_589_nm": 1.61, "refractive_index_at_589_nm_by_polarisation": {"along a": 1.5, "along b": 1.63, "along c": 1.68}, "birefringence_at_long_wavelengths": 0.173, "birefringence_at_589_nm": 0.181, "abbe_number": 63, "onset_of_direct_absorption_at_1_per_μm_eV": 5.82, "onset_above_band_gap_eV": 0.53, "onset_of_direct_absorption_at_10_per_μm_eV": 6.19, "direct_absorption_at_589_nm_per_μm": 0, "efficiency_of_an_ideal_solar_cell_0.5_μm_thick_by_direct_absorption_percent": 0.0}, "structure": {"cell": {"a": 5.282, "b": 5.191, "c": 4.985}, "sites": [["Li", "8e", 0.25, 0.15, 0.25], ["O", "8f", 0, 0.0969, 0.6118]], "relaxed_in": "r²SCAN", "starting_structure": "a guess, made by putting other elements into another crystal's structure, and relaxing or resizing it with learned potentials"}, "ground_state": {"method": "r²SCAN", "program": "dft", "energy_above_hull_meV_per_atom": 56, "magnetic_order": "none"}, "notes_on_the_results": {"notes": ["Every transition is moved up by 1.66 eV, which makes the least direct gap 5.82 eV, as in HSE06. The band gap in HSE06 is 5.29 eV, and without phonons nothing is absorbed between the two.", "The transition across r²SCAN's least direct gap, at a point near k = (0.87, 0.08, 0.31), is weak: its Kane energy 2|p|²/m is 0.10 eV, as a mean over polarisations (0.12 along a, 0.03 along b and 0.16 along c). No transition at that point up to 3.0 eV higher has a mean Kane energy of 1 eV.", "The polarisations' onsets lie close together: their spread, from where one reaches 1 per μm to where all do, is 0.06 eV.", "Up to 13 eV, the mean ε₂, smoothed by 0.1 eV, has peaks of 0.52 at 6.3 eV, 8.4 at 10.1 eV and 9.6 at 12.0 eV.", "The onsets share the error of HSE06's gap. In our tests on crystals other than halides to which it gave 4 to 6 eV, HSE06 missed 14 measured band gaps by 0.4 eV on average, nearly always too narrow, and 28 edges of absorption by as much, either way.", "The remaining notes are on the crystal's structure and ground state.", "The crystal lies 56 meV per atom above another structure of this formula, one from the Materials Project in space group P6_3/mmc."]}, "run_times": {"this_property": ["HSE06 single point with band energies (8 atoms, 72 k-points, bands at 5 k-points): 6 s on 16 vCPUs (AMD EPYC).", "r²SCAN single point with independent-particle optics (8 atoms, 256 k-points, 37 bands, k·p interpolation between the k-points): 43 s on 4 vCPUs (AMD EPYC).", "r²SCAN single point with independent-particle optics (8 atoms, 256 k-points, 1 k-point for the optics, 13 empty bands): 11 s on 4 vCPUs (AMD EPYC).", "Together these used 5.2 vCPU-minutes."]}}